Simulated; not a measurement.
{"formula": "SrMoCoP2", "space_group": "I-4m2", "property": "orbital make-up of the electronic states", "method": {"name": "r²SCAN, with Löwdin's projections of the states", "program": "our DFT code", "known_error": "In our tests on 61 crystals, our DFT code and VASP agreed within 0.05 eV on a centre and 1 point on a share nine times in ten, but another choice of orbitals often changes a share by 10 to 60% of itself, and typically moves a centre by 0.1 eV, or by 0.3 for an early metal's d and 0.7 for a metal's p."}, "notes": ["Our DFT code projects the states on free atoms' orbitals, made orthogonal by Löwdin's method, and our own script averages over energy, so counts and shares are approximate.", "A shell's centre is the mean energy of the middle 80% of its filled states, over all its element's atoms, and its marks are the means around their 10% and 90% points. Its count includes its share of the bonds, so a formally empty shell has one too.", "Energies are from the Fermi level, and states are counted down to −12 eV, or −17 for Mo 4d and P 3p. A shell may have gaps between its marks, so its centre is a mean and needn't be a level. Weight in a distant band can pull a mark far out, and the centre too.", "Densities of states are of both spins, and are converged to about 5%, except beside narrow peaks and in dips. Those at the Fermi level are averaged over about 0.1 eV, so beside a steep edge they take in its tail.", "The rest of the states lies in shells that aren't named, such as most elements' outer s, or in no orbital, as between the atoms. Most metals' empty p shells aren't projected on, so their neighbours' counts and shares take in part of that weight.", "The empty d shell of Sr is projected on for the shares, and not for the counts.", "The d shell of Sr is wide enough to take in part of the neighbours' states, so its weight at the Fermi level can be too high.", "The remaining notes are on the crystal's structure and ground state.", "r²SCAN puts the magnetic metals Cr, Fe and Co too low in energy beside many of their compounds, so one that has been made can seem unstable, most of all where that element is among its competing phases.", "r²SCAN can give a metal moments that are too large, or that the real one lacks, and can choose the wrong order."], "structure": {"cell": {"a": 3.89, "c": 12.224}, "sites": [["Sr", "2a", 0, 0, 0], ["Mo", "2c", 0, 0.5, 0.25], ["Co", "2d", 0, 0.5, 0.75], ["P", "4e", 0, 0, 0.3559]], "relaxed_in": "r²SCAN", "starting_structure": "a calculated one from the Alexandria database"}, "values": {"filled_shells": {"Mo 4d": {"electrons_per_atom": 5.6, "centre_eV": -2.94, "lower_mark_eV": -6.9, "upper_mark_eV": -0.4}, "Co 3d": {"electrons_per_atom": 7.9, "centre_eV": -2.17, "lower_mark_eV": -4.4, "upper_mark_eV": -0.7}, "P 3p": {"electrons_per_atom": 3.9, "centre_eV": -4.14, "lower_mark_eV": -5.7, "upper_mark_eV": -1.9}}, "states_at_the_fermi_level_per_eV_per_atom": 0.64, "mean_states_per_eV_per_atom_in_ranges_from_the_fermi_level": {"−1.5 to 0 eV": 0.74, "−0.3 to 0 eV": 0.47, "0 to 0.3 eV": 0.7, "0 to 1.5 eV": 0.56}, "shares_at_the_fermi_level_percent": {"Co 3d": 45, "Mo 4d": 38, "P 3p": 8, "Sr 4d": 5, "the rest": 5}, "states_at_the_fermi_level_per_eV_per_atom_of_its_element": {"Sr 4d": 0.15, "Mo 4d": 1.22, "Co 3d": 1.43, "P 3p": 0.12}}, "ground_state": {"method": "r²SCAN", "program": "our DFT code", "energy_above_hull_meV_per_atom": 78, "magnetic_order": "antiferromagnetic"}, "notes_on_the_results": {"notes": ["Within 1.5 eV of the Fermi level the density of states, per eV and atom and averaged over about 0.1 eV, is highest (1.18) at −1.10 eV. It stays above half of that from −1.28 to −0.38 eV. Within 1.5 eV of the Fermi level it is lowest (0.41) at −0.30 eV."]}, "run_times": {"this_property": ["Our DFT code, r²SCAN single point with density of states, 2 runs (10 atoms, 7×7×7 k-mesh, 2,028-point k-mesh for the density of states, spin-polarised): 72 to 87 s each on 16 vCPUs (AMD EPYC).", "Of these, the runs added for the analysis of the shells (methods run: r²SCAN) used 19 vCPU-minutes.", "Of these, the runs added for the analysis of the Fermi level (methods run: r²SCAN) used 23 vCPU-minutes.", "A calculation may also rest on runs that weren't added for it."]}}